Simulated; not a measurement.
{"formula": "LuTa7O19", "space_group": "P-6c2", "property": "vacancy", "of": {"defect": "O vacancy", "site": ["O", "4h", "1/3", "2/3", 0.1654], "charge": 0}, "method": {"name": "r²SCAN supercell, relaxed in a fixed cell", "program": "dft", "known_error": "In 25 pure metals the vacancy's energy was 0.3 eV from the measured one on average and up to 1.1 eV off, and O's in twelve oxides 0.8 eV and up to 1.9; no alloy or metallic compound was checked, and of magnetic compounds only two oxides, whose O vacancies were 0.3 and 0.9 eV too high."}, "notes": ["It is in a supercell of 162 atoms that repeats every 10.7 Å.", "In the compound the chemical potential of O is at most its element's, and wherever it is lower, the vacancy costs less by as much.", "Only the neutral defect was calculated, though in a crystal with a gap a charged one may cost less.", "An element's sites are numbered in the order in which the structure lists them.", "The values leave out spin–orbit coupling.", "The remaining notes are on the crystal's structure and ground state.", "In a wide-gap oxide of Ti, V, Nb, Ta, Mo or W, the gap in r²SCAN is typically 0 to 15% below the measured edge of absorption, by our tests.", "With spin–orbit coupling a gap in r²SCAN is usually too narrow, so it needn't be nearer the real one than the gap without."], "caution": "The crystal's structure or ground state is in some doubt; see the notes after the results.", "values": {"formation_energy_with_its_atom_put_in_its_element_eV": 4.66, "the_same_with_no_atom_moved_eV": 5.53, "element_as": "O₂ molecules", "change_of_net_moment_muB": 0.0}, "structure": {"cell": {"a": 6.202, "c": 19.881}, "sites": [["Lu", "2a", 0, 0, 0], ["Ta", "2c", "1/3", "2/3", 0], ["Ta", "12l", 0.0268, 0.333, 0.1556], ["O", "4g", 0, 0, 0.1314], ["O", "4h", "1/3", "2/3", 0.1654], ["O", "6k", 0.0457, 0.2909, 0.25], ["O", "12l", 0.0963, 0.3742, 0.0554], ["O", "12l", 0.4206, 0.0869, 0.6531]], "relaxed_in": "r²SCAN", "starting_structure": "a calculated one from the Materials Project"}, "ground_state": {"method": "r²SCAN", "program": "dft", "energy_above_hull_meV_per_atom": 5, "magnetic_order": "none"}, "notes_on_the_results": {"notes": ["Of the sites that DFT relaxed, the cheapest is O2.", "Relaxing moves the nearest atoms: 3 Ta by 0.08 Å inwards; 3 O by 0.21 Å inwards.", "The crystal's gap in r²SCAN is 3.81 eV, and the vacancy leaves 2.0 electrons in it, about 2.3 eV above the valence band.", "A learned potential (PET-OMat) gave DFT its first guesses, and found no other low minimum by pushing the atoms around this vacancy. Also relaxed: O1, 0.29 eV higher (its largest move is O's 0.26 Å and its highest filled level lies about 2.3 eV above the valence band); O5, 1.15 eV higher (its largest move is O's 0.31 Å and its highest filled level lies about 3.0 eV above the valence band); O4 from the undistorted crystal, 1.92 eV higher (its largest move is O's 0.26 Å and its highest filled level lies about 3.0 eV above the valence band); O4 from its first guess, 2.02 eV higher; O3 from the undistorted crystal, 2.11 eV higher; O3 from its first guess, 2.44 eV higher.", "The remaining notes are on the crystal's structure and ground state.", "The ground state's band edges weren't searched for again with spin–orbit coupling, so its gap with that may be too wide."]}, "run_times": {"this_property": ["Choice of a supercell: 2 s on 16 vCPUs (AMD EPYC).", "The learned potential PET-OMat, relaxations of a supercell with a vacancy (161 atoms, 5 defect positions): 5.3 min on 16 vCPUs (AMD EPYC).", "r²SCAN relaxation in a fixed cell, 9 runs (4 k-points): from 61 s (162 atoms, 9 steps) to 4.3 min (161 atoms, 16 steps) on 16 vCPUs (Intel Xeon), summing to 22 min.", "r²SCAN single point, 23 runs: from 26 s (54 atoms, 54 k-points) to 4.9 min (161 atoms, 4 k-points, spin-polarised) on 16 vCPUs (Intel Xeon), summing to 48 min.", "r²SCAN single point (54 atoms, 12 k-points): 33 s on 4 vCPUs (Intel Xeon).", "Together these used 20 vCPU-hours.", "Its runs, timed or not, include those on the perfect crystal, but not any shared ones behind its element's energy."]}}